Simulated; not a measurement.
{"formula": "Na3TbHo2S6", "space_group": "C2/m", "property": "refractive index and optical absorption", "method": {"name": "r²SCAN by independent particles, moved to HSE06's gap, without excitons, local fields, phonons or spin–orbit coupling", "program": "our DFT code", "known_error": "We have no test with 4f electrons held in the core, and in our tests on 54 other crystals with direct gaps over 1.2 eV, it missed the refractive index measured below the gap by 3% on average."}, "notes": ["The 4f electrons of Tb and Ho are held in the core, so every transition from or to them is missing, and the real crystal can absorb light below these onsets.", "The onsets share the error of HSE06's gap. In our tests on six semiconductors with 4f electrons in the core, HSE06's gap was narrower than the measured one, mostly an edge of absorption, by 0.35 eV on average and by up to 0.6.", "Coordinates of k are in the reciprocal axes of the conventional cell.", "The remaining notes are on the crystal's structure and ground state.", "Tb and Ho are calculated as trivalent, with their 4f electrons held in the core, so those moments and levels are left out. Their PAW files are pslibrary's, regenerated with an added f projector that was set by agreement with VASP.", "The gap in r²SCAN is usually too narrow, but the 4f levels that are left out, above all Pr's and Tb's, can really lie inside a wide gap, and make the real one narrower still."], "structure": {"cell": {"a": 6.865, "b": 11.89, "c": 6.998, "beta": 109.09}, "sites": [["Na", "2a", 0, 0, 0], ["Na", "4g", 0, 0.3334, 0], ["Tb", "2d", 0, 0.5, 0.5], ["Ho", "4h", 0, 0.1667, 0.5], ["S", "4i", 0.2403, 0, 0.7281], ["S", "8j", 0.2439, 0.3321, 0.7278]], "relaxed_in": "r²SCAN", "starting_structure": "a calculated one from the Alexandria database"}, "values": {"refractive_index_at_long_wavelengths": 2.22, "electronic_permittivity": 4.91, "refractive_index_at_589_nm": 2.32, "refractive_index_at_589_nm_by_polarisation": {"perpendicular to the ab plane": 2.22, "along b": 2.36, "along a": 2.36}, "birefringence_at_long_wavelengths": 0.115, "birefringence_at_589_nm": 0.142, "abbe_number": 16, "onset_of_direct_absorption_at_1_per_μm_eV": 4.03, "onset_above_band_gap_eV": 0.82, "onset_of_direct_absorption_at_10_per_μm_eV": 4.09, "direct_absorption_at_589_nm_per_μm": 0, "efficiency_of_an_ideal_solar_cell_0.5_μm_thick_by_direct_absorption_percent": 0.0}, "ground_state": {"method": "r²SCAN", "program": "our DFT code", "energy_above_hull_meV_per_atom": 0, "magnetic_order_without_4f_moments": "none"}, "notes_on_the_results": {"notes": ["Every transition is moved up by 0.56 eV, which makes the least direct gap 3.59 eV, as in HSE06. The band gap in HSE06 is 3.21 eV, and without phonons nothing is absorbed between the two.", "The transition across r²SCAN's least direct gap, at a point near k = (0, 0.85, 0), is forbidden or nearly so: its Kane energy 2|p|²/m is under 0.01 eV. The first transition at that point whose mean Kane energy is 1 eV or more lies 0.58 eV higher.", "Direct absorption that is under 1 per μm, but can still matter in a thick piece, begins at the least direct gap of 3.59 eV.", "The polarisations' onsets lie close together: their spread, from where one reaches 1 per μm to where all do, is 0.02 eV.", "Up to 11 eV, the mean ε₂, smoothed by 0.1 eV, has peaks of 8.9 at 4.6 eV and 9.6 at 7.4 eV."]}, "run_times": {"this_property": ["Our DFT code, HSE06 single point with band energies (12 atoms, 36 k-points, bands at 4 k-points): 71 s on 16 vCPUs (AMD EPYC).", "Our DFT code, r²SCAN single point with independent-particle optics (12 atoms, 4×4×4 k-mesh, 114 bands, k·p interpolation between the k-points): 2.3 min on 4 vCPUs (Intel Xeon).", "Our DFT code, r²SCAN single point with independent-particle optics (12 atoms, 4×4×4 k-mesh, 1 k-point for the optics, 39 empty bands): 35 s on 4 vCPUs (Intel Xeon).", "Together these used 31 vCPU-minutes."]}}